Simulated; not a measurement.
{"formula": "LiAgSnCl6", "space_group": "P-31c", "property": "effective masses", "method": {"name": "r²SCAN without spin–orbit coupling or phonons, as the bare bands' conductivity masses, averaged over each edge's carriers at 300 K", "program": "The DFT code and BoltzTraP2 26.3.1", "known_error": "In our tests against HSE06 with spin–orbit coupling, r²SCAN's mean masses were 8% off for the electrons of 12 semiconductors and 13% off for the holes of nine, which were mostly too light."}, "notes": ["A carrier's mass is the harmonic mean over directions.", "The distance to the next band is the least at one k-point, among the states within 0.1 eV of the edge.", "Spin–orbit coupling on its heavy atoms can change the masses markedly.", "Coordinates of k are in the reciprocal axes of the conventional cell.", "The remaining notes are on the crystal's structure and ground state.", "r²SCAN puts Cu's and Ag's filled d levels too high, so such a compound's gap is typically 1 to 2 eV too narrow, and can close."], "structure": {"cell": {"a": 6.399, "c": 11.936}, "sites": [["Li", "2c", "1/3", "2/3", 0.25], ["Ag", "2b", 0, 0, 0], ["Sn", "2d", "2/3", "1/3", 0.25], ["Cl", "12i", 0.0112, 0.359, 0.6321]], "relaxed_in": "r²SCAN", "starting_structure": "a calculated one from the Alexandria database"}, "values": {"electron_mass_mₑ": 0.62, "electron_masses_by_direction_mₑ": {"in the ab plane": 0.63, "along c": 0.6}, "electron_density_of_states_mass_mₑ": 0.59, "effective_density_of_conduction_states_at_300_K_per_cm3": 1.1e+19, "conduction_bottom_at": "Γ", "distance_to_the_next_conduction_band_eV": 0.44, "hole_mass_mₑ": 1.4, "hole_masses_by_direction_mₑ": {"in the ab plane": 1.6, "along c": 1.1}, "hole_density_of_states_mass_mₑ": 9.1, "effective_density_of_valence_states_at_300_K_per_cm3": 6.9e+20, "valence_top_at": "near k = (0.25, 0.25, 0.46)", "distance_to_the_next_valence_band_eV": 0.0}, "ground_state": {"method": "r²SCAN", "program": "dft", "energy_above_hull_meV_per_atom": 8, "magnetic_order": "none"}, "notes_on_the_results": {"notes": ["The valence band comes within 0.02 eV of its top at Γ too."]}, "run_times": {"this_property": ["r²SCAN single point with band energies, 6 runs (18 atoms, 32 k-points): from 6 s (bands at 28 k-points) to 35 s (bands at 320 k-points) on 16 vCPUs, summing to 2.1 min.", "r²SCAN single point with band energies (18 atoms, 32 k-points, bands at 1 k-point): 13 s on 4 vCPUs (Intel Xeon).", "BoltzTraP2, band interpolation and Boltzmann transport (18 atoms, 6 bands, 460 irreducible k-points): 25 s on 4 vCPUs (AMD EPYC).", "Together these used 36 vCPU-minutes."]}}